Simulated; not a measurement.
{"formula": "YbOCl", "space_group": "R-3m", "property": "pair of antisites", "of": {"defect": "Cl and O on each other's sites", "charge": 0}, "method": {"name": "r²SCAN+rVV10 supercell, relaxed in a fixed cell", "program": "dft", "known_error": "It wasn't checked against measurement; in our tests larger cells changed it by up to 0.52 eV, and may change it by more where the two atoms aren't neighbours or leave their sites."}, "notes": ["Two nearby atoms of unlike elements, from among Cl and O, were exchanged in a ferromagnetic supercell of 72 atoms that repeats every 11.1 Å, and all atoms were relaxed in the fixed cell.", "Only the neutral defect was calculated, though in a crystal with a gap a charged one may cost less.", "The values leave out spin–orbit coupling.", "The remaining notes are on the crystal's structure and ground state.", "r²SCAN binds trivalent Yb too weakly, by about 0.6 eV for each Yb atom beyond its usual error, and divalent YbCl₂ by 0.4, in our tests against measurement. It also puts Yb's filled 4f levels too high, which narrows the gap of a compound of divalent Yb or closes it.", "Beside the open 4f shell of trivalent Ce, Eu or Yb, the gap in r²SCAN+rVV10 usually opens at the 4f levels, and was 4 to 8 times too narrow in our tests on five oxides.", "r²SCAN+rVV10 can choose the wrong magnetic order, or give one to a crystal that really has none."], "caution": "Some of these results are doubtful; see the notes after them.", "structure": {"cell": {"a": 3.71, "c": 27.546}, "sites": [["Yb", "6c", 0, 0, 0.1157], ["O", "6c", 0, 0, 0.1968], ["Cl", "6c", 0, 0, 0.3872]], "relaxed_in": "r²SCAN+rVV10", "starting_structure": "a calculated one from the Materials Project"}, "values": {"energy_to_exchange_two_nearby_atoms_eV": 3.3}, "ground_state": {"method": "r²SCAN+rVV10", "program": "dft", "energy_above_hull_meV_per_atom": 0, "magnetic_order": "ferromagnetic", "kind_of_order_is_decided_in_this_method": false}, "notes_on_the_results": {"notes": ["The pair is Cl–O (3.13 Å), whose exchange takes 3.30 eV.", "The mean distance to the atoms that were nearest to each site goes from 2.74 to 2.15 Å with O on Cl's site (3 Yb) and from 2.22 to 2.58 Å with Cl on O's site (4 Yb). The distances that shorten by 0.4 Å or more, to under 3.6 Å, are 3 O–Yb from 2.74 to 2.15 Å, 1 Cl–O from 3.71 to 3.26 Å and 2 O–O from 3.13 to 2.68 Å. In all, 1 Yb and 1 O move by 0.8 to 1.0 Å.", "The crystal's gap in r²SCAN+rVV10 is 0.60 eV, and the swap leaves 1.0 empty states in it, about 0.3 eV above the valence band.", "A learned potential (PET-OMat) gave DFT its first guess, and found no other low minimum by pushing the atoms around this pair, leaving aside any in which it goes back. The relaxation kept any symmetry that the pair has, which may be all that stops its atoms from going back.", "The remaining notes are on the crystal's structure and ground state.", "Only estimates put some other structures of this formula higher, so one may still be lower. They rest partly on a stored DFT result in the DFT code's r²SCAN, shifted by a fit to the scale of the DFT code's r²SCAN+rVV10, and partly on a structure that a learned potential relaxed, and DFT didn't.", "The magnetic order is undecided, since the lowest states are too close to rank with confidence.", "The gap depends on the order: in r²SCAN+rVV10 and on the same k-points, another state, with opposed spins and no net moment, has a gap that is 0.08 eV wider."]}, "run_times": {"this_property": ["The learned potential PET-OMat, relaxations of a supercell with an antisite pair (72 atoms, 1 defect position): 37 s on 16 vCPUs (AMD EPYC).", "r²SCAN+rVV10 relaxation in a fixed cell, 2 runs (72 atoms, 8 k-points, spin-polarised): 74 s (4 steps) and 77 s (5 steps) on 16 vCPUs (AMD EPYC).", "r²SCAN+rVV10 single point, 2 runs (6 atoms, spin-polarised): 5 s (96 k-points) and 12 s (432 k-points) on 4 vCPUs (AMD EPYC).", "r²SCAN+rVV10 single point (72 atoms, 36 k-points, spin-polarised): 5.2 min on 16 vCPUs (AMD EPYC).", "Together these used 2.2 vCPU-hours.", "Its runs, timed or not, include those on the perfect crystal."]}}